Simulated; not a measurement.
{"formula": "Nb2V3Ga", "space_group": "P6_3/mmc", "property": "optical response and colour of a metal", "method": {"name": "r²SCAN", "program": "dft", "known_error": "In our tests on 21 metals, its reflectance near 633 nm missed the measured one by 4 percentage points in the median, but by 19 to 28 in copper, TiN and AuAl₂, and in an earlier test by 38 in VN."}, "notes": ["The spectrum is that of independent particles, without local fields or spin–orbit coupling. The free electrons' damping isn't calculated, but taken as 0.1 eV. The transitions between bands are smeared by 0.1 eV, and their lifetimes, which would smooth peaks and dips, are left out.", "A reflectance is a flat surface's at normal incidence, and the colour is that of its mirror reflection in daylight. They and ε are means over polarisations. The film is free-standing and has that mean ε, and the sunlight is AM1.5G. The sphere is far smaller than the wavelength, and a value for a range is a mean over photon energy.", "The lowest plasmon is taken as the first energy at which ε₁ rises through zero with an ε₂ under 2, or under 5 if that zero is sharp. The strongest peak of energy loss can lie far higher. Over 8 eV ε₁ often grazes zero, so the plasmon can be many eV wide, and another zero could have counted. Its energy hasn't been tested against measurement."], "structure": {"cell": {"a": 4.905, "c": 8.654}, "sites": [["Nb", "4f", "1/3", "2/3", 0.061], ["V", "6h", 0.8283, 0.6566, 0.25], ["Ga", "2a", 0, 0, 0]], "relaxed_in": "r²SCAN", "starting_structure": "a guess, made by putting other elements into another crystal's structure, and relaxing or resizing it with learned potentials"}, "values": {"unscreened_plasma_energy_of_free_electrons_eV": 3.72, "polarisation_of_plasmon_and_onset": "none, as they are those of the mean ε", "lowest_plasmon_eV": 19.73, "interband_onset_eV": null, "reflectance_percent": {"450 nm": 57, "550 nm": 57, "633 nm": 60, "650 nm": 60}, "permittivity_at_633_nm": {"ε1": -2.2, "ε2": 27}, "interband_ε2": {"0.5 eV": 98, "0.75 eV": 62, "1 eV": 52, "1.25 eV": 40, "1.5 eV": 30, "2 eV": 26, "3 eV": 19, "5 eV": 12}, "plasmonic_quality_−ε1/ε2_at_633_nm": 0.08, "colour_CIELAB": {"L*": 80, "a*": 1, "b*": 1, "C*": 1}, "sunlight_absorbed_by_an_opaque_piece_percent": 37, "daylight_through_a_10_nm_film_percent": 18, "width_of_hyperbolic_range_eV": 0.0, "absorption_of_a_small_sphere_in_water_um2_per_um3": {"400 to 700 nm": 11, "700 to 1350 nm": 4.1}, "mean_interband_ε2_from_800_to_2500_nm": 53}, "ground_state": {"method": "r²SCAN", "program": "dft", "energy_above_hull_meV_per_atom": 25, "magnetic_order": "none"}, "notes_on_the_results": {"notes": ["The free electrons' plasma energy is 3.72 eV (3.7 across c and 3.8 along c). With the transitions between bands, the lowest plasmon lies at 19.73 eV, where the mean ε₁ rises through zero and ε₂, with the free electrons' part, is 0.43.", "The mean ε₂ of the transitions between bands is already over 1 at 0.3 eV, the lowest energy that is looked at, so no onset is given. A clear window, in which it stays under 1 just above the plasmon, is looked for only where the plasmon lies under 5 eV.", "At 633 nm, by axis, ε is −4.5 + 28i across c and 2.4 + 25i along c. Depending on the polarisation, it reflects 62% across c and 55% along c, a contrast of 6 points by the unrounded values.", "The absorption of a small sphere of it in water has no strong, clear peak between 0.5 and 5 eV, but rises to 43 μm² per μm³ by 5 eV. The sphere's plasmon needs ε₁ near −3.5 and a small ε₂.", "From 1.64 eV to 2.28 eV, ε₁ is negative for one polarisation and positive for another, and that is the widest of several such stretches. But to count as hyperbolic it has to be larger in size than ε₂ in both, and no such range is 0.05 eV wide. Within that stretch it comes nearest at 1.85 eV, where ε is −3.8 + 30i across c and 2.6 + 25i along c."]}, "run_times": {"this_property": ["r²SCAN single point with independent-particle optics (12 atoms, 405 k-points, 187 bands, k·p interpolation between the k-points): 1.9 min on 4 vCPUs (AMD EPYC)."]}}